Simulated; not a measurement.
{"material": "amorphous SiO₂/largely crystalline HfO₂ with an oxide layer of 50% Sn and 50% Zr", "family": "dipole layers between amorphous silica and largely crystalline hafnia", "design": {"dopant": "Zr", "codopant": "Sn", "share": 50}, "added_cations_1e14_per_cm2": {"Sn": 3.63, "Zr": 3.63}, "method": "Learned potentials made this structure. NEP89 quenched the two films, and PET-MAD relaxed them, and then, with every mass set to 25 u, melted the middle of the stack at 5000 K, held it at 3200 K for 4.5 ps, cooled it to 1400 K in 9 ps and then to 100 K, and relaxed it. r²SCAN at 500 eV (PAW, Γ point, dipole correction) then relaxed it for up to 12 steps, towards 0.12 eV/Å. Atoms tagged 0 stayed where the potentials put them, and those tagged 2 moved as one body. The undoped stacks' and crystalline oxides' values were calculated beforehand in the DFT code, with the same PAW files. A threshold shift is the vacuum step of a blank, which is the same stack with a layer of HfO₂, less this stack's.", "check_against_measurements": "This method missed its check: for six elements, differences between mean shifts were 0.32 V off, where 0.25 was allowed and predicting no change gives 0.44. That supports a large change's direction, and not its size. The other quantities are unchecked. No measured shift was compared for Sn. No measured shift was compared for Zr.", "limits": "There is no silicon channel, gate metal or fixed charge, and the layer was put at the interface by hand. The potentials have no explicit long-range electrostatics. PET-MAD's energies favour large dipoles more than r²SCAN's do, so it probably exaggerates differences between layers. The slab's free faces can set its gap. The melt's height is fixed by an assumed volume for each oxide, which the added thickness mostly repeats.", "note": "This is one small glass. Its step scatters from glass to glass by 0.6 to 1.2 V, depending on the layer, so only the mean of many is a prediction. A state's shares are as the DFT code divides it among the atoms, and another division would give other shares.", "zero_of_the_shifts": "The blank only adds HfO₂ to HfO₂, which should shift nothing, yet its vacuum step lies 0.26 ± 0.05 V from that of the stack with no layer, for an unknown cause. So the zero of these shifts is unsure by about that much, and those from the blank were mostly more negative than the measured ones. This layer's mean shift is negative from the blank and positive from the stack with no layer, so the calculation doesn't show which way it moves a threshold.", "threshold_shift_of_all_cells_V": {"mean": -0.092, "standard_error": 0.066, "cells": 121, "mean_from_the_stack_with_no_layer": 0.193}, "r2SCAN": {"vacuum_step_hafnia_less_silica_eV": -1.298, "slab_gap_eV": 3.753, "highest_filled_state_shares": {"O": 0.95, "Si": 0.0, "Hf": 0.04, "Sn": 0.01, "Zr": 0.0}, "lowest_empty_state_shares": {"O": 0.56, "Si": 0.02, "Hf": 0.07, "Sn": 0.28, "Zr": 0.07}, "threshold_shift_V": -0.117, "largest_force_left_eV_per_angstrom": 0.094, "dopants": {"Sn": {"effective_coordination_number": 4.4, "oxygen_bond_angstrom": 1.985, "share_of_its_oxygens_on_Si": 0.18, "share_of_its_oxygens_on_Hf": 0.53}, "Zr": {"effective_coordination_number": 4.76, "oxygen_bond_angstrom": 2.051, "share_of_its_oxygens_on_Si": 0.4, "share_of_its_oxygens_on_Hf": 0.2}}, "Si_O_Si_bridges": 43, "oxygens_on_one_Si": 10, "O_O_bonds": 0}, "structure_from_the_learned_potentials": {"cell_angstrom": [10.5, 10.5, 29.0], "elements": "O O O O O Si Si O Si Si Si O Si Si O O O Si O Si Si O O Si Si Si O O O O O Si O O O O O O O O Si O O O Si O O O O O O O O Si O O O Si Si O Si Si Si O Si O Si O O O O O Hf O O O Hf O Hf O O O O O O O Hf O O O Hf Hf O O O O Hf O O O O O O Hf Hf O Hf O Hf O O Hf O O Hf Hf O O Hf O Hf O Hf O Hf O Hf O O Hf O Hf O O Hf O O O O O O O Hf Hf Sn O O O O Sn Sn O O Zr O Zr O O Zr O O O O O Zr O O Sn", "tags": "101011000000111100101101001100010011001110100001010111001011010010110110211222221212112212212221212111111112222111222112211211122212121221211211111111111111111111111111", "positions_angstrom": [[9.488, 7.396, 9.913], [6.463, 9.793, 5.106], [5.776, 4.825, 12.835], [7.145, 3.904, 5.486], [4.496, 2.785, 13.714], [9.306, 0.797, 8.848], [5.062, 9.721, 5.944], [4.737, 3.018, 6.03], [2.286, 0.317, 6.023], [1.471, 7.931, 7.292], [6.609, 5.971, 8.379], [3.157, 4.156, 7.76], [2.199, 5.569, 11.545], [6.415, 7.886, 10.76], [1.252, 8.204, 8.892], [0.608, 5.516, 11.993], [5.326, 6.929, 8.004], [5.747, 4.28, 6.221], [2.705, 7.063, 11.802], [3.699, 2.698, 7.219], [0.066, 8.587, 9.936], [4.792, 2.95, 11.058], [3.79, 0.089, 5.387], [4.037, 1.289, 14.068], [8.681, 3.822, 6.054], [6.807, 9.943, 8.373], [9.896, 10.022, 9.629], [2.763, 9.54, 12.299], [4.597, 8.189, 5.834], [6.177, 4.528, 7.772], [0.676, 4.201, 8.398], [3.993, 2.007, 9.99], [8.748, 3.639, 7.674], [8.982, 10.395, 5.166], [2.382, 5.336, 9.967], [6.674, 6.365, 10.003], [1.889, 9.407, 6.735], [8.011, 6.479, 7.658], [9.783, 2.156, 9.584], [7.661, 0.762, 8.828], [2.152, 4.07, 9.024], [4.516, 2.015, 8.438], [4.579, 0.851, 15.543], [9.978, 0.842, 7.382], [9.97, 1.032, 5.767], [5.452, 10.163, 7.483], [8.366, 7.775, 5.343], [2.482, 2.681, 9.843], [2.732, 6.909, 7.04], [0.529, 8.587, 11.492], [0.962, 0.732, 5.159], [7.927, 3.172, 12.885], [4.074, 0.452, 10.49], [1.816, 8.259, 12.417], [9.45, 2.54, 5.407], [2.49, 1.681, 6.897], [5.094, 8.57, 11.463], [7.912, 9.303, 5.684], [4.227, 9.934, 11.767], [6.707, 8.987, 9.636], [9.066, 6.73, 6.398], [4.593, 3.815, 12.453], [4.341, 6.862, 6.694], [4.889, 5.607, 5.79], [0.923, 1.782, 14.28], [9.337, 5.275, 5.716], [9.717, 3.656, 8.955], [10.365, 0.856, 13.452], [0.046, 7.358, 6.728], [3.136, 4.547, 12.36], [9.047, 4.564, 10.096], [7.828, 9.237, 7.318], [9.547, 9.41, 22.354], [1.76, 5.99, 19.115], [3.351, 4.119, 17.878], [0.16, 0.66, 22.075], [6.879, 7.66, 23.446], [5.727, 2.41, 23.885], [4.288, 2.408, 22.365], [2.919, 9.402, 23.827], [9.348, 9.245, 20.298], [0.475, 5.91, 23.891], [9.093, 2.436, 20.283], [5.728, 5.913, 23.885], [6.758, 4.535, 18.914], [1.525, 2.572, 19.972], [6.88, 4.161, 23.451], [2.918, 5.905, 23.839], [4.294, 9.378, 20.27], [0.161, 4.158, 22.078], [9.544, 2.41, 22.357], [3.283, 7.679, 19.764], [2.882, 0.658, 21.88], [5.408, 4.158, 22.069], [2.919, 2.401, 23.844], [7.63, 10.165, 12.964], [9.546, 5.91, 22.354], [1.522, 8.795, 19.788], [0.476, 2.408, 23.894], [9.47, 6.011, 20.163], [4.058, 5.858, 20.271], [9.207, 4.18, 15.185], [2.428, 1.189, 14.105], [3.485, 9.766, 16.693], [2.828, 4.005, 19.813], [4.637, 5.845, 16.696], [6.5, 0.658, 16.465], [5.409, 7.656, 22.059], [4.29, 5.906, 22.364], [2.885, 7.646, 21.879], [8.166, 2.414, 23.823], [0.077, 7.512, 19.126], [5.62, 2.023, 17.868], [5.313, 10.001, 17.661], [1.628, 7.656, 23.464], [1.626, 4.155, 23.47], [8.135, 4.16, 21.866], [6.138, 7.508, 18.42], [5.474, 4.065, 17.512], [8.135, 0.664, 21.866], [6.876, 0.661, 23.448], [6.915, 10.136, 19.645], [2.596, 5.968, 17.132], [8.166, 9.411, 23.815], [5.01, 0.667, 19.338], [9.356, 8.544, 14.823], [8.775, 0.619, 19.541], [2.883, 4.148, 21.886], [0.476, 9.408, 23.892], [4.292, 9.406, 22.357], [8.803, 7.911, 18.3], [1.628, 0.656, 23.466], [6.55, 3.894, 15.895], [0.163, 7.661, 22.07], [8.562, 4.266, 19.594], [5.728, 9.41, 23.878], [8.167, 5.914, 23.818], [0.712, 7.286, 17.18], [8.137, 7.658, 21.863], [3.257, 7.904, 17.778], [4.24, 8.442, 15.473], [5.406, 0.66, 22.063], [1.672, 0.593, 19.83], [7.482, 8.186, 19.682], [9.233, 2.594, 16.482], [1.343, 7.746, 13.877], [0.882, 3.258, 13.61], [7.943, 1.528, 15.236], [7.491, 7.606, 11.944], [5.74, 7.56, 16.446], [8.464, 1.371, 13.303], [8.172, 1.209, 17.683], [6.835, 9.284, 15.7], [7.304, 4.707, 14.205], [6.829, 6.715, 14.946], [9.026, 6.093, 11.289], [1.593, 5.466, 15.516], [4.264, 2.459, 20.216], [7.68, 8.427, 13.971], [9.489, 3.854, 17.956], [8.916, 5.916, 13.338], [4.793, 0.311, 13.005], [0.081, 0.501, 18.786], [3.116, 0.493, 18.498], [0.242, 5.003, 14.123], [0.458, 1.91, 15.834], [1.611, 9.927, 16.146], [0.596, 8.426, 15.575]]}, "structure_after_r2SCAN": {"cell_angstrom": [10.5, 10.5, 29.0], "elements": "O O O O O Si Si O Si Si Si O Si Si O O O Si O Si Si O O Si Si Si O O O O O Si O O O O O O O O Si O O O Si O O O O O O O O Si O O O Si Si O Si Si Si O Si O Si O O O O O Hf O O O Hf O Hf O O O O O O O Hf O O O Hf Hf O O O O Hf O O O O O O Hf Hf O Hf O Hf O O Hf O O Hf Hf O O Hf O Hf O Hf O Hf O Hf O O Hf O Hf O O Hf O O O O O O O Hf Hf Sn O O O O Sn Sn O O Zr O Zr O O Zr O O O O O Zr O O Sn", "tags": "101011000000111100101101001100010011001110100001010111001011010010110110211222221212112212212221212111111112222111222112211211122212121221211211111111111111111111111111", "positions_angstrom": [[9.511, 7.408, 9.902], [6.463, 9.793, 5.106], [5.84, 4.854, 12.764], [7.145, 3.904, 5.486], [4.55, 2.831, 13.683], [9.303, 0.802, 8.848], [5.062, 9.721, 5.944], [4.737, 3.018, 6.03], [2.286, 0.317, 6.023], [1.471, 7.931, 7.292], [6.609, 5.971, 8.379], [3.157, 4.156, 7.76], [2.238, 5.604, 11.514], [6.436, 7.885, 10.756], [1.268, 8.223, 8.888], [0.653, 5.551, 11.968], [5.326, 6.929, 8.004], [5.747, 4.28, 6.221], [2.744, 7.104, 11.737], [3.699, 2.698, 7.219], [0.081, 8.605, 9.926], [4.802, 2.979, 11.026], [3.79, 0.089, 5.387], [4.088, 1.332, 14.024], [8.681, 3.822, 6.054], [6.807, 9.943, 8.373], [9.894, 10.03, 9.629], [2.803, 9.566, 12.292], [4.597, 8.189, 5.834], [6.177, 4.528, 7.772], [0.676, 4.201, 8.398], [3.995, 2.019, 9.985], [8.748, 3.639, 7.674], [8.982, 10.395, 5.166], [2.408, 5.343, 9.942], [6.674, 6.366, 9.998], [1.889, 9.407, 6.735], [8.011, 6.479, 7.658], [9.784, 2.159, 9.584], [7.658, 0.766, 8.825], [2.153, 4.069, 9.02], [4.516, 2.015, 8.438], [4.622, 0.882, 15.496], [9.978, 0.842, 7.382], [9.97, 1.032, 5.767], [5.452, 10.163, 7.483], [8.366, 7.775, 5.343], [2.479, 2.681, 9.842], [2.732, 6.909, 7.04], [0.564, 8.615, 11.474], [0.962, 0.732, 5.159], [7.944, 3.153, 12.85], [4.09, 0.466, 10.476], [1.859, 8.283, 12.383], [9.45, 2.54, 5.407], [2.49, 1.681, 6.897], [5.128, 8.587, 11.462], [7.912, 9.303, 5.684], [4.264, 9.955, 11.753], [6.73, 8.979, 9.628], [9.066, 6.73, 6.398], [4.637, 3.855, 12.416], [4.341, 6.862, 6.694], [4.889, 5.607, 5.79], [0.974, 1.803, 14.211], [9.337, 5.275, 5.716], [9.719, 3.657, 8.953], [10.424, 0.863, 13.393], [0.046, 7.358, 6.728], [3.189, 4.604, 12.34], [9.059, 4.571, 10.09], [7.828, 9.237, 7.318], [9.562, 9.394, 22.285], [1.801, 5.99, 19.052], [3.393, 4.11, 17.817], [0.174, 0.644, 22.006], [6.893, 7.644, 23.376], [5.742, 2.394, 23.815], [4.302, 2.392, 22.296], [2.934, 9.385, 23.758], [9.387, 9.207, 20.218], [0.49, 5.894, 23.821], [9.11, 2.418, 20.21], [5.742, 5.897, 23.815], [6.807, 4.521, 18.84], [1.553, 2.552, 19.913], [6.894, 4.144, 23.381], [2.932, 5.889, 23.769], [4.33, 9.359, 20.202], [0.175, 4.142, 22.009], [9.559, 2.394, 22.288], [3.314, 7.664, 19.701], [2.896, 0.642, 21.81], [5.422, 4.142, 21.999], [2.933, 2.384, 23.774], [7.686, 10.16, 12.892], [9.56, 5.894, 22.284], [1.564, 8.788, 19.726], [0.49, 2.391, 23.825], [9.492, 6.005, 20.093], [4.09, 5.838, 20.202], [9.249, 4.17, 15.146], [2.485, 1.234, 14.035], [3.529, 9.769, 16.632], [2.836, 3.998, 19.743], [4.686, 5.839, 16.631], [6.545, 0.683, 16.404], [5.423, 7.64, 21.99], [4.305, 5.89, 22.295], [2.9, 7.63, 21.81], [8.181, 2.398, 23.753], [0.099, 7.523, 19.07], [5.671, 2.018, 17.823], [5.365, 10.006, 17.588], [1.642, 7.639, 23.395], [1.64, 4.139, 23.401], [8.15, 4.144, 21.796], [6.172, 7.506, 18.351], [5.512, 4.057, 17.452], [8.15, 0.648, 21.796], [6.89, 0.645, 23.379], [6.965, 10.118, 19.56], [2.647, 5.96, 17.074], [8.181, 9.395, 23.746], [5.053, 0.65, 19.275], [9.409, 8.562, 14.795], [8.82, 0.602, 19.466], [2.897, 4.132, 21.817], [0.491, 9.392, 23.822], [4.307, 9.39, 22.287], [8.838, 7.906, 18.211], [1.642, 0.64, 23.397], [6.589, 3.846, 15.837], [0.178, 7.645, 22.001], [8.602, 4.256, 19.527], [5.742, 9.394, 23.809], [8.182, 5.898, 23.748], [0.776, 7.308, 17.134], [8.152, 7.642, 21.794], [3.318, 7.899, 17.71], [4.284, 8.452, 15.399], [5.42, 0.644, 21.994], [1.722, 0.573, 19.771], [7.521, 8.165, 19.605], [9.298, 2.586, 16.431], [1.392, 7.75, 13.834], [0.915, 3.272, 13.526], [8.026, 1.493, 15.18], [7.526, 7.602, 11.924], [5.769, 7.568, 16.384], [8.521, 1.36, 13.239], [8.222, 1.227, 17.627], [6.87, 9.296, 15.64], [7.341, 4.697, 14.16], [6.869, 6.718, 14.897], [9.054, 6.105, 11.274], [1.636, 5.475, 15.46], [4.283, 2.443, 20.15], [7.731, 8.44, 13.944], [9.542, 3.856, 17.894], [8.95, 5.905, 13.313], [4.846, 0.349, 12.969], [0.13, 0.472, 18.727], [3.158, 0.472, 18.431], [0.281, 5.006, 14.088], [0.531, 1.945, 15.771], [1.669, 9.947, 16.033], [0.652, 8.427, 15.527]]}, "run_times": ["melt and quench of 2 cells with the learned potential PET-MAD, 64 runs (168 atoms): 2,034 to 7,077 s each on 4 vCPUs (AMD EPYC, Intel Xeon).", "r²SCAN relaxation, 127 runs (168 atoms): 129 to 1,223 s each on 16 vCPUs (AMD EPYC, Intel Xeon).", "HSE06 single point, 4 runs (168 atoms): 592 to 696 s each on 16 vCPUs (AMD EPYC, Intel Xeon)."]}